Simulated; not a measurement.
{"formula": "KFeSe2", "space_group": "C2/c", "property": "phonon spectrum", "method": {"name": "harmonic phonons by finite displacements in r²SCAN+rVV10", "program": "The DFT code for the forces and phonopy 4.13 for the interpolation, with our own scripts for the force constants and sums", "known_error": "In our tests of r²SCAN on magnetic insulators, mostly with a U, the highest optical frequency at Γ, without any longitudinal shift, was typically 1% from the measured one and at worst 35% (17 crystals), and the entropy, which lacks the spins' part, up to 22% too low (4)."}, "notes": ["The force constants are from frozen waves at 6 distinct wavevectors, on a superlattice that is at least 11 Å across.", "The LO–TO splitting is from Born charges and ε∞ found by perturbation theory with PBEsol+U, on the crystal as relaxed in PBEsol+U, with a U of 3.5 eV on Fe, so the longitudinal modes and the highest frequency are less sure than the rest.", "The sums over the modes are given whether or not the crystal survives to each temperature, and leave out anharmonicity, thermal expansion and the spins' part.", "An instability between the calculated wavevectors could be missed, as could a weak one to a uniform strain.", "The Debye temperature is that of a Debye spectrum with the same mean frequency, and can lie far from the usual one, which rests on the sound waves.", "The dispersion's lines are in the reciprocal axes of the conventional cell, and run from Γ up to the wave that doubles the primitive cell. A point with * is interpolated, which is least sure for the lowest branches, and can make a real mode imaginary. At ζ = 0 the longitudinal modes have their shift for that direction.", "Wavevectors q are in the reciprocal axes of the conventional cell. After ≡ comes the shortest equivalent one.", "The remaining notes are on the crystal's structure and ground state.", "Without a U, the gap in r²SCAN+rVV10 of a compound with moments on an open d shell can be several times too narrow.", "r²SCAN+rVV10 can choose the wrong magnetic order, or give one to a crystal that really has none."], "values": {"has_imaginary_modes": false, "highest_frequency_cm-1": 312, "optical_frequencies_at_gamma_cm-1": [38, 85, 86, 86, 92, 95, 97, 102, 105, 108, 116, 120, 156, 172, 218, 228, 231, 245, 292, 295, 307], "frequencies_at_zone_boundary_cm-1": {"q = (1, 0, 0) ≡ (0, 1, 0)": [19, 37, 42, 60, 84, 86, 90, 91, 93, 101, 101, 110, 112, 114, 115, 152, 173, 214, 229, 233, 244, 297, 301, 303], "q = (1/2, 1/2, 0)": [31, 45, 46, 56, 76, 78, 81, 87, 99, 101, 101, 108, 108, 114, 121, 156, 173, 214, 227, 232, 247, 289, 300, 312], "q = (0, 0, 1/2)": [37, 37, 58, 58, 69, 69, 92, 92, 95, 95, 107, 107, 117, 117, 122, 122, 198, 198, 240, 240, 280, 280, 295, 295], "q = (1/2, 1/2, 1/2)": [44, 44, 61, 66, 68, 82, 86, 89, 94, 99, 106, 111, 111, 116, 120, 122, 195, 199, 240, 240, 279, 285, 290, 293], "q = (1, 0, 1/2) ≡ (0, 1, 1/2)": [46, 46, 70, 70, 73, 73, 89, 89, 94, 94, 105, 105, 117, 117, 123, 123, 195, 195, 241, 241, 276, 276, 296, 296]}, "dispersion_cm-1": {"(ζ, 0, 0)": {"ζ = 0": [0, 0, 0, 38, 85, 86, 92, 92, 95, 97, 104, 105, 116, 120, 122, 156, 172, 218, 228, 231, 245, 295, 299, 307], "ζ = 1/4*": [18, 24, 35, 45, 80, 82, 86, 93, 94, 98, 103, 107, 114, 118, 122, 156, 173, 217, 228, 231, 246, 292, 300, 310], "ζ = 1/2*": [35, 41, 50, 52, 78, 78, 80, 93, 94, 99, 100, 108, 110, 114, 122, 156, 173, 214, 227, 232, 247, 290, 300, 312], "ζ = 3/4*": [34, 43, 44, 54, 81, 84, 88, 89, 97, 99, 99, 108, 111, 113, 119, 154, 173, 213, 228, 232, 246, 294, 299, 308], "ζ = 1": [19, 37, 42, 60, 84, 86, 90, 91, 93, 101, 101, 110, 112, 114, 115, 152, 173, 214, 229, 233, 244, 297, 301, 303]}, "(0, ζ, 0)": {"ζ = 0": [0, 0, 0, 38, 86, 86, 92, 95, 95, 97, 102, 108, 112, 116, 120, 156, 172, 218, 228, 231, 245, 292, 299, 307], "ζ = 1/4*": [7, 13, 22, 39, 86, 86, 92, 94, 95, 96, 102, 109, 112, 116, 119, 155, 172, 218, 228, 231, 245, 292, 299, 307], "ζ = 1/2*": [13, 25, 40, 41, 85, 87, 91, 93, 93, 97, 104, 111, 112, 116, 116, 154, 172, 216, 228, 232, 245, 294, 300, 305], "ζ = 3/4*": [18, 33, 42, 55, 84, 88, 89, 91, 92, 98, 107, 107, 113, 114, 115, 152, 173, 214, 229, 233, 244, 296, 300, 304], "ζ = 1": [19, 37, 42, 60, 84, 86, 90, 91, 93, 101, 101, 110, 112, 114, 115, 152, 173, 214, 229, 233, 244, 297, 301, 303]}, "(0, 0, ζ)": {"ζ = 0": [0, 0, 0, 38, 85, 86, 87, 92, 95, 97, 102, 105, 116, 117, 120, 156, 172, 218, 228, 231, 264, 295, 296, 307], "ζ = 1/8*": [10, 16, 33, 42, 81, 83, 83, 93, 93, 95, 105, 106, 115, 118, 120, 150, 177, 217, 230, 232, 265, 294, 295, 306], "ζ = 1/4*": [22, 29, 49, 63, 70, 75, 79, 93, 94, 95, 104, 106, 118, 119, 120, 139, 184, 213, 234, 235, 268, 291, 295, 302], "ζ = 3/8*": [33, 36, 55, 62, 67, 74, 85, 93, 96, 98, 98, 106, 116, 120, 121, 129, 191, 206, 238, 239, 273, 287, 294, 298], "ζ = 1/2": [37, 37, 58, 58, 69, 69, 92, 92, 95, 95, 107, 107, 117, 117, 122, 122, 198, 198, 240, 240, 280, 280, 295, 295]}}, "density_of_states": {"bin_width_cm-1": 20, "percent_of_modes": [0, 4, 9, 10, 18, 18, 5, 2, 2, 3, 4, 8, 3, 2, 10, 3]}, "mean_frequency_cm-1": 142, "mean_frequency_by_element_cm-1": {"K": 97, "Fe": 212, "Se": 130}, "debye_temperature_of_the_mean_frequency_K": 273, "widest_gap_cm-1": 16, "branch_groups": [{"branches": 16, "range_cm-1": [0, 156], "kinetic_energy_percent": {"Se": 51, "K": 37, "Fe": 11}}, {"branches": 2, "range_cm-1": [172, 218], "kinetic_energy_percent": {"Se": 96}}, {"branches": 6, "range_cm-1": [227, 312], "kinetic_energy_percent": {"Fe": 69, "Se": 31}}], "zero_point_energy_meV_per_atom": 26.5, "vibrational_free_energy_meV_per_atom": {"50 K": 25, "100 K": 19, "200 K": -5, "298 K": -41, "600 K": -194, "1000 K": -457}, "vibrational_entropy_J_per_K_mol_atoms": {"50 K": 6.5, "100 K": 16.3, "200 K": 30.3, "298 K": 39.6, "600 K": 56.5, "1000 K": 69.2}, "isochoric_heat_capacity_J_per_K_mol_atoms": {"50 K": 10.4, "100 K": 17.6, "200 K": 22.4, "298 K": 23.7, "600 K": 24.6, "1000 K": 24.8}, "isochoric_specific_heat_at_298_K_J_per_g_K": 0.375, "mean_on_site_force_constant_N_per_m": {"K": 23, "Fe": 176, "Se": 107}, "rms_displacement_along_one_axis_at_298_K_Å": {"K": 0.165, "Fe": 0.122, "Se": 0.139}, "rms_displacement_along_one_axis_at_0_K_Å": {"K": 0.069, "Fe": 0.047, "Se": 0.05}, "rms_displacement_by_axis_at_298_K_Å": {"K": {"a": 0.175, "b": 0.165, "c": 0.163}, "Fe": {"a": 0.125, "b": 0.132, "c": 0.101}, "Se": {"a": 0.144, "b": 0.144, "c": 0.122}}}, "structure": {"cell": {"a": 7.244, "b": 11.594, "c": 5.636, "beta": 113.94}, "sites": [["K", "4e", 0, 0.1382, 0.25], ["Fe", "4e", 0, 0.5037, 0.25], ["Se", "8f", 0.2027, 0.3855, 0.1116]], "relaxed_in": "r²SCAN+rVV10", "starting_structure": "a calculated one from the Materials Project"}, "ground_state": {"method": "r²SCAN+rVV10", "program": "dft", "energy_above_hull_meV_per_atom": 0, "magnetic_order": "antiferromagnetic"}, "notes_on_the_results": {"notes": ["The optical frequencies at Γ are without the shift of the longitudinal modes, which takes none above the highest.", "The zone's boundary is listed only where a wave doubles the cell. The softest mode there has 66% of its kinetic energy on Se, 24% on Fe and 11% on K.", "The forces are those of its calculated antiferromagnetic order at 0 K."]}, "run_times": {"this_property": ["r²SCAN+rVV10 single point, 58 runs (spin-polarised): from 10 s (8 atoms, 128 k-points) to 46 s (16 atoms, 64 k-points) on 16 vCPUs (AMD EPYC), summing to 28 min.", "PBEsol+U single point, 3 runs (8 atoms, spin-polarised): from 12 s (48 k-points) to 30 s (200 k-points) on 4 vCPUs (AMD EPYC), summing to 72 s.", "PBEsol+U relaxation (8 atoms, 96 k-points, spin-polarised, 5 steps): 13 s on 16 vCPUs (AMD EPYC).", "PBEsol+U single point with band energies, 2 runs (8 atoms, 200 k-points, spin-polarised): 18 s (bands at 64 k-points) and 34 s (bands at 185 k-points) on 16 vCPUs (AMD EPYC).", "PBEsol+U DFPT permittivity and Born charges with their ground state (8 atoms, 105 k-points, further k-points of its own for the field's response, spin-polarised): 60 s on 16 vCPUs (AMD EPYC).", "phonopy, phonon spectrum and thermal properties from given force constants (8 atoms): 2 s on 4 vCPUs (AMD EPYC).", "phonopy, phonon density of states from given force constants (8 atoms): 1 s on 4 vCPUs (AMD EPYC).", "phonopy, phonon dispersion from given force constants (8 atoms): 2 s on 4 vCPUs (AMD EPYC).", "Together these used 8.1 vCPU-hours."]}}